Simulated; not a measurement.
{"material": "amorphous La₀.₇Si₀.₃O₁.₆₅ on monolayer MoSe₂", "family": "amorphous insulators on monolayer channels", "design": {"channel": "MoSe2", "host": "La", "guest": "Si", "share": 0.3, "nitrogen": 0}, "what": "one periodic stack of amorphous La₀.₇Si₀.₃O₁.₆₅ and monolayer MoSe₂, with two interfaces", "formula": "La30Mo12H8O75Se24Si13", "method": "A stack is periodic, with one perfect trigonal prismatic sheet of 12 formula units between the two faces of a film of the insulator. The film was melted and quenched alone by the learned potential PET-MAD, with every mass set to 25 u, and four hydrogens on each face, which extra anions balance (two H₂O in an oxide). Restraints kept it within 21 Å, the anions apart, and each hydrogen on an anion near its face. That potential, with D3's dispersion, laid the sheet on the film and set the stack's height. Then r²SCAN+rVV10 relaxed its atoms for up to about eight steps at Γ, and r²SCAN at one other k-point lined up the sheet and the film's middle by the potentials at their atoms. The insulator's edges are medians over 6 cells of the glass alone, which PET-MAD quenched and r²SCAN relaxed. They are from PBE0 with 1/ε∞ of exact exchange, in one snapshot of PET-MAD's zero-point and 300 K vibrations. The sheet is cut from the 2H crystal, as r²SCAN+rVV10 relaxes that. Its edges are the free sheet's in HSE06, each moved as spin–orbit coupling moves r²SCAN's. The code is our DFT code, but for the crystal, the spin–orbit shifts and the glass's ε∞, which are VASP's.", "check_against_measurements": {"summary": "This method failed its check, against 20 barriers for holes by photoemission on MoS₂ and WS₂ of one or more layers. A change of insulator was 1.31 eV off (root mean square), where 0.5 was allowed and predicting no change gives 1.28. The values were 1.0 eV off, and the worst, one each of TiO₂ and ZnO, 2.5 eV. Three changes of channel on silica were 0.95 eV off, against 0.57. Six conduction edges by internal photoemission were from 0.4 eV too low to 1.4 eV too high. These figures are from before hydrogen was tethered to the anions in the melt. The channel's gap, which the barrier for electrons subtracts, is unchecked, as are the density, the permittivity and the bonds.", "properties": {}}, "caveats": ["The barriers rest on the dipoles of the film's faces, which the potential and the assumed amount of hydrogen set, and the standard errors leave that out. The potential feels no long-range field, and nothing keeps a film unpolarised. So a stack's barriers are for the film's middle, between faces whose own can differ by 2 eV. An insulator that is grown on a sheet may meet it quite differently, and its screening of the sheet's gap isn't included.", "A stack has a gap if r²SCAN gives it over 0.3 eV at its one k-point. The others are averaged in, and the mean is unsound if they are the majority.", "By our own rule, a cell is partly crystallised if its cations' strongest Bragg peak is over half a perfect crystal's. Glassy ones have 0.15 to 0.4 of it, and some lie between.", "The hybrid's gaps of these glasses can miss those of real films by about 2 eV either way. Silica's is 9.9 eV against a measured 8.9 (Afanas'ev and Stesmans, 2000).", "The quick quench leaves defects in some films, such as molecules of water, or silicon with under four anions."], "this_stack": {"electron_barrier_ev": 2.992, "hole_barrier_ev": 1.242, "r2scan_gap_at_one_k_point_ev": 1.794}, "mean_of_all_stacks": {"electron_barrier_ev": 3.182, "hole_barrier_ev": 1.05, "percent_with_a_gap": 100.0}, "partly_crystallised": false, "strongest_bragg_peak_of_the_cations": 0.229, "closest_pair_across_without_hydrogen": {"atoms": "Se–O", "angstrom": 2.89}, "hydrogens_on_no_anion": 0, "oxygens_with_two_or_more_hydrogens": 0, "silicons_with_under_four_anions": 0, "quench_ps": 14.7, "structure_from_learned_potential": {"lattice_angstrom": [[11.46, 0.0, 0.0], [-5.73, 9.924, 0.0], [0.0, 0.0, 24.147]], "sites_fractional": [["Mo", 0.1586, 0.6458, 0.0651], ["Se", 0.8216, 0.3108, 0.9966], ["Se", 0.8256, 0.3144, 0.1338], ["Mo", 0.3239, 0.9782, 0.0675], ["Se", 0.9913, 0.6481, 0.9975], ["Se", 0.99, 0.6427, 0.133], ["Mo", 0.1572, 0.1472, 0.0663], ["Se", 0.8229, 0.813, 0.9995], ["Se", 0.8238, 0.8138, 0.1357], ["Mo", 0.3241, 0.4787, 0.066], ["Se", 0.9901, 0.1444, 0.9971], ["Se", 0.9917, 0.1494, 0.1344], ["Mo", 0.4903, 0.8133, 0.0666], ["Se", 0.1587, 0.4793, 0.9962], ["Se", 0.1564, 0.4783, 0.1327], ["Mo", 0.4886, 0.3107, 0.0669], ["Se", 0.1572, 0.9791, 0.9988], ["Se", 0.1565, 0.9806, 0.1353], ["Mo", 0.6562, 0.6466, 0.0675], ["Se", 0.3237, 0.312, 0.998], ["Se", 0.3237, 0.313, 0.1349], ["Mo", 0.8242, 0.9811, 0.0672], ["Se", 0.4917, 0.6467, 0.9979], ["Se", 0.4888, 0.6463, 0.1354], ["Mo", 0.6567, 0.1453, 0.0669], ["Se", 0.3253, 0.8149, 0.9973], ["Se", 0.3221, 0.81, 0.135], ["Mo", 0.8237, 0.4785, 0.065], ["Se", 0.4893, 0.1443, 0.9993], ["Se", 0.4905, 0.1455, 0.1359], ["Mo", 0.9904, 0.8129, 0.0671], ["Se", 0.6543, 0.4793, 0.9991], ["Se", 0.6577, 0.4784, 0.1343], ["Mo", 0.9909, 0.3128, 0.0647], ["Se", 0.6575, 0.9798, 0.9982], ["Se", 0.6568, 0.9792, 0.1355], ["O", 0.1862, 0.2626, 0.4658], ["Si", 0.3673, 0.2219, 0.853], ["O", 0.0362, 0.6083, 0.3464], ["Si", 0.1384, 0.4683, 0.5552], ["O", 0.17, 0.5669, 0.2539], ["La", 0.1951, 0.7721, 0.6045], ["O", 0.2618, 0.8403, 0.7951], ["O", 0.5116, 0.6904, 0.4405], ["O", 0.8478, 0.2593, 0.2752], ["O", 0.6623, 0.4086, 0.7884], ["La", 0.2697, 0.7633, 0.3082], ["O", 0.1628, 0.8082, 0.4878], ["O", 0.6477, 0.6617, 0.7824], ["O", 0.4198, 0.8461, 0.6546], ["O", 0.2056, 0.3484, 0.2487], ["Si", 0.3901, 0.6431, 0.3966], ["Si", 0.1452, 0.755, 0.7505], ["La", 0.4619, 0.7027, 0.5397], ["La", 0.4765, 0.259, 0.7298], ["O", 0.072, 0.3821, 0.6908], ["O", 0.9906, 0.7721, 0.5677], ["O", 0.883, 0.4074, 0.74], ["O", 0.0729, 0.0088, 0.7807], ["La", 0.2492, 0.1648, 0.5479], ["O", 0.5629, 0.2926, 0.5989], ["O", 0.2909, 0.475, 0.3999], ["La", 0.8507, 0.0856, 0.5512], ["La", 0.1279, 0.919, 0.848], ["La", 0.057, 0.0809, 0.4053], ["Si", 0.0206, 0.4877, 0.7022], ["Si", 0.2993, 0.091, 0.3357], ["La", 0.7888, 0.1956, 0.4254], ["O", 0.0457, 0.5327, 0.5383], ["O", 0.9691, 0.0096, 0.601], ["Si", 0.866, 0.1373, 0.3004], ["O", 0.69, 0.3853, 0.2811], ["La", 0.8181, 0.4298, 0.5677], ["O", 0.9896, 0.1892, 0.3432], ["O", 0.812, 0.5051, 0.8804], ["O", 0.568, 0.1231, 0.7079], ["O", 0.1451, 0.617, 0.7327], ["O", 0.381, 0.1112, 0.8143], ["O", 0.4093, 0.1602, 0.4907], ["O", 0.3893, 0.344, 0.8103], ["O", 0.2628, 0.2446, 0.7014], ["La", 0.8102, 0.3176, 0.8321], ["La", 0.4076, 0.9693, 0.4576], ["La", 0.9536, 0.8734, 0.2743], ["La", 0.9392, 0.503, 0.2677], ["O", 0.6365, 0.0797, 0.4943], ["Si", 0.6715, 0.5106, 0.2985], ["O", 0.246, 0.506, 0.5011], ["O", 0.3875, 0.1818, 0.2838], ["O", 0.6812, 0.9618, 0.635], ["O", 0.5228, 0.7802, 0.8272], ["La", 0.5656, 0.3388, 0.4383], ["O", 0.9106, 0.7262, 0.4626], ["O", 0.8602, 0.8077, 0.6993], ["O", 0.4077, 0.4054, 0.5858], ["La", 0.8158, 0.1787, 0.6948], ["O", 0.8285, 0.8621, 0.3502], ["O", 0.8888, 0.8483, 0.864], ["La", 0.3512, 0.3828, 0.3142], ["La", 0.1444, 0.2462, 0.7847], ["La", 0.632, 0.8424, 0.2855], ["O", 0.8137, 0.6413, 0.284], ["O", 0.2119, 0.1504, 0.8732], ["O", 0.2806, 0.0201, 0.6039], ["La", 0.8047, 0.59, 0.7307], ["La", 0.8251, 0.921, 0.78], ["La", 0.0249, 0.5879, 0.4384], ["O", 0.5795, 0.4686, 0.6726], ["O", 0.0683, 0.3108, 0.5665], ["O", 0.7743, 0.2246, 0.5995], ["O", 0.4884, 0.9098, 0.2694], ["O", 0.6796, 0.5434, 0.5704], ["La", 0.5246, 0.0684, 0.601], ["O", 0.4875, 0.2951, 0.8973], ["O", 0.0736, 0.9807, 0.4926], ["Si", 0.5507, 0.8311, 0.6622], ["O", 0.9668, 0.5452, 0.6517], ["O", 0.3158, 0.2064, 0.3808], ["O", 0.5955, 0.49, 0.3573], ["O", 0.5565, 0.5215, 0.2566], ["O", 0.2475, 0.5739, 0.5996], ["O", 0.5346, 0.6953, 0.6329], ["La", 0.3152, 0.4661, 0.668], ["O", 0.1366, 0.005, 0.3261], ["O", 0.0356, 0.3759, 0.4368], ["O", 0.3995, 0.8588, 0.5418], ["O", 0.0984, 0.7742, 0.2506], ["O", 0.7548, 0.0991, 0.7874], ["Si", 0.5233, 0.6948, 0.7747], ["La", 0.7917, 0.7765, 0.6065], ["O", 0.5957, 0.195, 0.3889], ["O", 0.8557, 0.0233, 0.2562], ["Si", 0.0345, 0.8261, 0.5041], ["O", 0.3053, 0.719, 0.4074], ["O", 0.7879, 0.4022, 0.4666], ["La", 0.6102, 0.5078, 0.8594], ["O", 0.0407, 0.3558, 0.8356], ["O", 0.7202, 0.0509, 0.3363], ["La", 0.7534, 0.8001, 0.4395], ["O", 0.7032, 0.8298, 0.5313], ["O", 0.5866, 0.8251, 0.7279], ["O", 0.6129, 0.1378, 0.8692], ["O", 0.9572, 0.1043, 0.7221], ["O", 0.0033, 0.7145, 0.7822], ["O", 0.1543, 0.8364, 0.6941], ["O", 0.3893, 0.5691, 0.7513], ["O", 0.3475, 0.9856, 0.3547], ["Si", 0.1805, 0.3947, 0.4508], ["La", 0.5823, 0.1456, 0.2937], ["Si", 0.5534, 0.4287, 0.6064], ["O", 0.4389, 0.663, 0.3325], ["La", 0.0892, 0.0072, 0.6795], ["O", 0.8616, 0.0399, 0.4536], ["La", 0.509, 0.9781, 0.795], ["H", 0.1878, 0.4921, 0.2492], ["H", 0.5653, 0.5047, 0.2178], ["H", 0.1339, 0.7959, 0.2135], ["H", 0.1295, 0.2851, 0.2272], ["H", 0.8672, 0.5531, 0.9118], ["H", 0.8575, 0.853, 0.9005], ["H", 0.1063, 0.4497, 0.8412], ["H", 0.559, 0.1725, 0.8858]]}, "structure_after_r2scan": {"lattice_angstrom": [[11.46, 0.0, 0.0], [-5.73, 9.924, 0.0], [0.0, 0.0, 24.147]], "sites_fractional": [["Mo", 0.1436, 0.6342, 0.0651], ["Se", 0.8066, 0.3, 0.9954], ["Se", 0.8104, 0.3015, 0.1336], ["Mo", 0.3089, 0.9662, 0.0666], ["Se", 0.9768, 0.636, 0.9967], ["Se", 0.9756, 0.6314, 0.1338], ["Mo", 0.143, 0.1367, 0.0645], ["Se", 0.8081, 0.8006, 0.999], ["Se", 0.8091, 0.8024, 0.1361], ["Mo", 0.3088, 0.4665, 0.0655], ["Se", 0.9751, 0.1334, 0.9953], ["Se", 0.9784, 0.139, 0.1337], ["Mo", 0.4762, 0.8019, 0.066], ["Se", 0.1438, 0.4682, 0.9955], ["Se", 0.1404, 0.465, 0.1329], ["Mo", 0.4736, 0.2989, 0.0656], ["Se", 0.1415, 0.9659, 0.9975], ["Se", 0.1422, 0.971, 0.1342], ["Mo", 0.6416, 0.6348, 0.0672], ["Se", 0.3101, 0.3017, 0.9959], ["Se", 0.3086, 0.3005, 0.1345], ["Mo", 0.8103, 0.9696, 0.0663], ["Se", 0.4766, 0.6348, 0.9972], ["Se", 0.4729, 0.634, 0.1352], ["Mo", 0.6421, 0.1338, 0.0658], ["Se", 0.3103, 0.8019, 0.9966], ["Se", 0.3086, 0.7992, 0.135], ["Mo", 0.8096, 0.4672, 0.0646], ["Se", 0.4738, 0.1315, 0.9977], ["Se", 0.4756, 0.1336, 0.1353], ["Mo", 0.9751, 0.8003, 0.0668], ["Se", 0.6412, 0.4684, 0.9982], ["Se", 0.6423, 0.465, 0.1335], ["Mo", 0.9751, 0.3008, 0.0636], ["Se", 0.6431, 0.968, 0.9968], ["Se", 0.6434, 0.9683, 0.135], ["O", 0.2068, 0.2862, 0.4704], ["Si", 0.3739, 0.2151, 0.8575], ["O", 0.0492, 0.6167, 0.3455], ["Si", 0.1259, 0.4801, 0.5521], ["O", 0.1914, 0.6025, 0.2451], ["La", 0.187, 0.7684, 0.6051], ["O", 0.2602, 0.8315, 0.7924], ["O", 0.5116, 0.6958, 0.4411], ["O", 0.9062, 0.2817, 0.2685], ["O", 0.6697, 0.4075, 0.7886], ["La", 0.2773, 0.7851, 0.3096], ["O", 0.1713, 0.8229, 0.4912], ["O", 0.6448, 0.6556, 0.7874], ["O", 0.4052, 0.8331, 0.6651], ["O", 0.2218, 0.3799, 0.2488], ["Si", 0.3939, 0.6544, 0.3958], ["Si", 0.1383, 0.741, 0.7506], ["La", 0.4587, 0.6952, 0.5418], ["La", 0.4771, 0.2626, 0.7319], ["O", 0.0647, 0.3724, 0.6835], ["O", 0.9928, 0.7905, 0.569], ["O", 0.8798, 0.3927, 0.738], ["O", 0.077, 0.0017, 0.7829], ["La", 0.2912, 0.1841, 0.5509], ["O", 0.5285, 0.2795, 0.6086], ["O", 0.2984, 0.486, 0.3984], ["La", 0.8331, 0.0797, 0.5484], ["La", 0.1352, 0.9127, 0.8477], ["La", 0.0821, 0.1, 0.4138], ["Si", 0.0136, 0.4762, 0.6989], ["Si", 0.312, 0.1003, 0.3403], ["La", 0.805, 0.2046, 0.4167], ["O", 0.0476, 0.5627, 0.5389], ["O", 0.9412, 0.0096, 0.6086], ["Si", 0.8846, 0.1378, 0.2911], ["O", 0.6982, 0.3971, 0.2673], ["La", 0.8177, 0.4151, 0.5665], ["O", 0.0087, 0.1536, 0.3295], ["O", 0.8206, 0.4919, 0.8872], ["O", 0.5603, 0.1179, 0.7132], ["O", 0.1396, 0.6046, 0.7299], ["O", 0.384, 0.1024, 0.8189], ["O", 0.4356, 0.1727, 0.4906], ["O", 0.3957, 0.3368, 0.8146], ["O", 0.2639, 0.2458, 0.7032], ["La", 0.8098, 0.3077, 0.8303], ["La", 0.4194, 0.9686, 0.4626], ["La", 0.9636, 0.8911, 0.2828], ["La", 0.9576, 0.5145, 0.2662], ["O", 0.6507, 0.0785, 0.481], ["Si", 0.6879, 0.5233, 0.2918], ["O", 0.2345, 0.5206, 0.4984], ["O", 0.3794, 0.1821, 0.2833], ["O", 0.6651, 0.9533, 0.6396], ["O", 0.5173, 0.7729, 0.832], ["La", 0.5848, 0.3515, 0.433], ["O", 0.9301, 0.7639, 0.4596], ["O", 0.8563, 0.8045, 0.7025], ["O", 0.4168, 0.4269, 0.5878], ["La", 0.8222, 0.1657, 0.6943], ["O", 0.7898, 0.8421, 0.3418], ["O", 0.8874, 0.8213, 0.8658], ["La", 0.3663, 0.3952, 0.3135], ["La", 0.1512, 0.2385, 0.7893], ["La", 0.6295, 0.8447, 0.2786], ["O", 0.8352, 0.6511, 0.2821], ["O", 0.2186, 0.1436, 0.8785], ["O", 0.2755, 0.0172, 0.6089], ["La", 0.8089, 0.5871, 0.7277], ["La", 0.8251, 0.9117, 0.7832], ["La", 0.0321, 0.6054, 0.4387], ["O", 0.5817, 0.476, 0.6773], ["O", 0.0207, 0.3231, 0.5553], ["O", 0.7511, 0.2084, 0.6018], ["O", 0.4883, 0.923, 0.2656], ["O", 0.688, 0.5332, 0.5762], ["La", 0.5121, 0.0598, 0.6167], ["O", 0.496, 0.2898, 0.901], ["O", 0.1003, 0.0091, 0.5006], ["Si", 0.5389, 0.821, 0.6676], ["O", 0.9563, 0.5365, 0.6508], ["O", 0.3325, 0.2233, 0.382], ["O", 0.6102, 0.494, 0.3509], ["O", 0.5759, 0.5503, 0.2539], ["O", 0.2363, 0.5668, 0.5995], ["O", 0.5246, 0.6887, 0.636], ["La", 0.3107, 0.4689, 0.6712], ["O", 0.1493, 0.9932, 0.3415], ["O", 0.0427, 0.3776, 0.428], ["O", 0.4079, 0.8611, 0.5478], ["O", 0.1079, 0.7966, 0.25], ["O", 0.7542, 0.0882, 0.7871], ["Si", 0.519, 0.6864, 0.78], ["La", 0.7867, 0.7768, 0.6081], ["O", 0.6367, 0.2364, 0.3768], ["O", 0.8534, 0.0169, 0.2457], ["Si", 0.047, 0.8491, 0.5067], ["O", 0.3099, 0.7312, 0.4078], ["O", 0.804, 0.4161, 0.4656], ["La", 0.6246, 0.5046, 0.8606], ["O", 0.04, 0.3466, 0.8358], ["O", 0.7382, 0.0728, 0.3261], ["La", 0.7529, 0.8102, 0.4363], ["O", 0.6994, 0.8272, 0.5312], ["O", 0.5819, 0.8144, 0.7324], ["O", 0.6179, 0.1292, 0.8728], ["O", 0.9657, 0.102, 0.7279], ["O", 0.0003, 0.6953, 0.787], ["O", 0.1316, 0.8187, 0.6955], ["O", 0.3842, 0.5595, 0.7569], ["O", 0.3824, 0.0128, 0.358], ["Si", 0.1873, 0.4071, 0.4491], ["La", 0.5876, 0.1564, 0.2886], ["Si", 0.5539, 0.4324, 0.6119], ["O", 0.4414, 0.6765, 0.3315], ["La", 0.0854, 0.0052, 0.6787], ["O", 0.8729, 0.0431, 0.4501], ["La", 0.5079, 0.9703, 0.7966], ["H", 0.2162, 0.5322, 0.2438], ["H", 0.5802, 0.5352, 0.2147], ["H", 0.1499, 0.8246, 0.2142], ["H", 0.1241, 0.3245, 0.2517], ["H", 0.9009, 0.5792, 0.8832], ["H", 0.8599, 0.8368, 0.9015], ["H", 0.1053, 0.4415, 0.8389], ["H", 0.5657, 0.1664, 0.889]]}, "definitions": "The barrier for holes is the channel's valence edge less the insulator's, and that for electrons is the insulator's conduction edge less the channel's. By our own rule, the glass's valence edge passes over one filled level for every 20 anions, which in oxides usually puts it 0.2 to 0.7 eV under the highest, and with nitrogen can put it further. Its conduction edge passes over up to as many empty levels that are spread over fewer than ten atoms.", "run_times": ["r²SCAN and HSE06 on the channel in our DFT code, 2 runs (3 to 12 atoms): 10 to 58 s each on 16 vCPUs (AMD EPYC).", "melt, quench and vibrations of the glass with PET-MAD, 6 runs (98 atoms): 1,743 to 2,119 s each on 4 vCPUs (AMD EPYC).", "r²SCAN relaxation of the glass in our DFT code, 6 runs (98 atoms): 202 to 848 s each on 16 vCPUs (AMD EPYC, Intel Xeon).", "levels of the glass in our DFT code, once with HSE06 and twice with dielectric-dependent PBE0, 6 runs (98 atoms): 207 to 514 s each on 16 vCPUs (AMD EPYC).", "melt and quench of the film with PET-MAD, 16 runs (126 atoms): 1,905 to 2,427 s each on 4 vCPUs (AMD EPYC).", "relaxation of the sheet on the film with PET-MAD and D3, 16 runs (162 atoms): 372 to 684 s each on 4 vCPUs (AMD EPYC).", "r²SCAN+rVV10 relaxation of the stack in our DFT code, 15 runs (162 atoms): 91 to 214 s each on 16 vCPUs (AMD EPYC, Intel Xeon).", "r²SCAN+rVV10 relaxation of the stack in our DFT code, with no result as it stopped with an error, 2 runs: 268 to 333 s each on 16 vCPUs (AMD EPYC)."]}